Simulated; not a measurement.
{"material": "amorphous Si₈₃B₁₇ oxide", "nominal_atomic_percent": {"B": 5.83, "O": 65.69, "Si": 28.47}, "how_its_cells_were_made": "The learned potential PET-MAD-S 1.6 cooled 6 melts of about 102 atoms (starting temperature 4300 to 4500 K) at 120 K/ps, with its pressure corrected to DFT's, to 45% of their starting temperature, and then to 300 K in a few ps. VASP, in r²SCAN+rVV10 without spin, then relaxed each glass's atoms and volume at 0 K. Springs kept the hot anions from pairing. So fast a quench leaves more disorder than a real glass has, and the composition may really crystallise or unmix.", "caution": "Some of these results are doubtful; see the notes after them.", "cell": "Number 3 of 6. One cell's values scatter about the glass's.", "atoms_in_the_cell": {"B": 6, "O": 67, "Si": 29}, "structure": {"method": "A learned potential's quench, last relaxed in r²SCAN+rVV10 by our DFT code.", "cubic_cell_side_angstrom": 11.509, "positions_angstrom": {"B": [[10.09, 8.57, 4.66], [3.39, 1.16, 0.63], [1.16, 3.54, 10.73], [9.15, 3.39, 7.82], [10.5, 11.0, 5.43], [9.95, 11.16, 1.4]], "O": [[2.9, 0.5, 4.4], [10.48, 9.86, 4.69], [0.5, 4.22, 9.74], [4.64, 7.48, 6.41], [2.38, 6.54, 10.91], [10.12, 5.99, 10.06], [6.96, 3.02, 11.03], [4.78, 5.21, 10.58], [5.56, 3.27, 8.82], [6.87, 0.99, 9.34], [10.31, 9.84, 1.6], [6.59, 9.09, 4.91], [3.04, 8.09, 1.46], [10.13, 4.35, 7.92], [2.16, 10.35, 2.47], [4.95, 4.88, 5.76], [9.51, 2.95, 11.35], [6.95, 6.57, 5.74], [9.12, 2.55, 6.75], [2.58, 7.61, 7.96], [5.79, 5.77, 8.05], [2.01, 8.12, 3.82], [9.0, 8.14, 5.36], [9.25, 9.38, 8.67], [1.42, 3.41, 3.18], [10.85, 2.68, 4.71], [0.6, 2.49, 11.38], [0.66, 0.92, 3.2], [3.59, 4.66, 3.59], [11.5, 11.19, 6.34], [8.12, 5.34, 11.48], [3.84, 1.08, 11.01], [10.85, 7.66, 3.94], [3.0, 9.64, 6.21], [10.74, 0.52, 0.69], [6.72, 11.47, 0.28], [10.66, 2.74, 2.1], [6.61, 10.33, 2.6], [0.76, 7.59, 6.04], [8.22, 2.53, 4.3], [6.62, 1.48, 2.47], [0.49, 7.77, 0.91], [0.45, 9.12, 8.04], [7.24, 8.5, 7.38], [8.91, 11.21, 10.47], [3.31, 4.89, 8.77], [4.47, 2.46, 4.97], [7.87, 7.39, 9.77], [4.27, 9.69, 8.19], [9.56, 0.45, 5.19], [4.11, 0.58, 6.75], [6.86, 9.85, 9.65], [10.93, 9.41, 10.67], [8.18, 3.29, 8.77], [1.18, 5.71, 4.3], [4.38, 9.26, 3.45], [9.4, 7.66, 0.42], [5.43, 11.44, 4.62], [11.02, 11.36, 8.9], [8.8, 0.14, 1.95], [6.09, 3.87, 3.55], [2.0, 11.29, 8.05], [2.41, 3.92, 11.09], [0.3, 6.38, 8.24], [2.96, 1.25, 1.86], [8.02, 3.63, 1.89], [1.9, 5.7, 1.81]], "Si": [[10.71, 2.15, 0.59], [0.82, 7.28, 4.49], [3.13, 5.2, 10.39], [0.51, 10.72, 7.79], [3.69, 8.49, 7.19], [8.85, 6.61, 10.81], [3.37, 10.8, 7.36], [7.77, 8.75, 8.88], [7.24, 2.86, 3.07], [1.0, 7.66, 7.61], [2.16, 0.36, 2.99], [11.0, 5.21, 8.98], [7.19, 0.1, 1.82], [10.05, 10.35, 9.7], [2.04, 4.89, 3.21], [2.93, 8.96, 2.82], [4.95, 4.75, 8.99], [10.69, 8.65, 0.56], [8.16, 3.76, 0.3], [9.44, 2.07, 5.25], [0.14, 2.46, 3.34], [5.58, 6.15, 6.49], [6.89, 2.6, 9.47], [5.73, 10.01, 3.91], [4.76, 3.96, 4.45], [4.26, 0.89, 5.17], [1.94, 7.04, 0.89], [7.28, 11.27, 10.3], [7.47, 8.11, 5.83]]}}, "density": {"method": "The volume that VASP's r²SCAN+rVV10 gave after the learned potential's quench.", "known_error": "It was 4% from the measured density (root mean square) in 45 oxide glasses and dense films.", "g_per_cm3": 2.13}, "thermal_conductivity": {"method": "Calculated by the harmonic theory of Allen and Feldman, in r²SCAN+rVV10 without spin, by our plane-wave PAW DFT code. That relaxed the cell's atoms again at its volume, to 0.003 eV/Å, and found its force constants by perturbation theory, at 500 eV and Γ. They were interpolated to 4×4×4 wavevectors, with the long-ranged forces of the Born charges. A mode's diffusivity sums its couplings to the others by the heat flux, and we gave that sum's delta function a Gaussian's standard deviation of 1.5 meV, which is four spacings of the lower half of the modes. The modes have Bose–Einstein statistics, and the structure is frozen at every temperature. Anharmonicity, the long free paths of sound waves, any electrons' heat and a film's interfaces are left out.", "known_error": "It usually reads low, and it failed its check on films. For about 55 bulk oxide glasses at room temperature, it gave a median 0.8 of the measured value, and 0.65 to 1.1 for eight in ten. About a quarter of those were measured as diffusivities, which we multiplied by our own heat capacities. For 19 oxide and nitride films the median was 0.8 too, but that range was 0.5 to 1.6, and it predicted the changes between one laboratory's films no better than assuming none. In–Zn and In–Ga–Zn oxides read 0.45 to 0.75, and no oxide of Hf or Zr could be checked. Other temperatures are nearly unchecked, and the cold values can be much lower still, as Si₃N₄'s was at 100 K.", "at_300_k_w_per_m_k": 0.897, "along_x_y_and_z_at_300_k_w_per_m_k": [0.834, 1.07, 0.783], "by_temperature_w_per_m_k": {"100 K": 0.467, "150 K": 0.635, "200 K": 0.751, "250 K": 0.834, "300 K": 0.897, "400 K": 0.984, "500 K": 1.04, "600 K": 1.08}}, "dielectric_response": {"method": "Perturbation theory in r²SCAN+rVV10 by our DFT code, on a shifted 2×2×2 mesh, with the ions' part from the harmonic modes at Γ. One soft mode can dominate that part in a cell.", "known_error": "These weren't themselves checked against measurements. In 356 oxide cells both constants were a median 2% above those of a method in VASP, whose static constant erred by about 25% against measured oxides. That one was 1.6 to 1.8 times too high for five of nine films with much La or Zr, and only 0.4 to 0.6 of the four highest measured constants, those of Nb₂O₅, SrTa₂O₆, LaLuO₃ and a bismuth borate.", "electronic_dielectric_constant": 2.11, "static_dielectric_constant": 3.71, "mean_born_charges_e": {"B": 2.15, "O": -1.58, "Si": 3.21}}, "notes_on_the_results": {"caution": ["In this cell, as last relaxed in r²SCAN+rVV10 by our DFT code, boron has only two neighbours within 2 Å at 1 of 6 sites. The learned potential's fast quench often leaves such atoms, which a real glass needn't have. In r²SCAN+rVV10, cells with them typically have a harmonic mode at 1,800 to 2,100 cm⁻¹, which cells without them lack."]}, "run_times": ["r²SCAN+rVV10 relaxation, perturbation theory with a field and Allen–Feldman sums in our DFT code (102 atoms): 596 s on 16 vCPUs (AMD EPYC)."]}